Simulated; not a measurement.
{"formula": "Cu3Sn", "space_group": "Fm-3m", "property": "lattice thermal conductivity", "of": {"temperature_K": 300}, "method": {"name": "harmonic phonons by finite displacements in r²SCAN", "program": "Our DFT code for the forces and phonopy 4.13 for the interpolation, with our own scripts for the force constants and sums", "known_error": "In our tests of r²SCAN, 11 of 136 crystals with a measured structure had an imaginary mode, and in 7 crystals whose lowest mode was at 20i to 73i cm⁻¹, VASP's lay within 9 cm⁻¹ of it."}, "notes": ["The electrons are smeared by 0.15 eV, which weakens any anomaly that comes from the Fermi surface.", "In a metal an imaginary mode can depend on the functional: in our test on a compound without moments, one of about 70i cm⁻¹ in r²SCAN was a real 75 in PBEsol.", "The k-points can move a metal's low modes far: in our tests a denser mesh raised one by half in one metal, and made a large imaginary one real in another.", "The values leave out spin–orbit coupling.", "The remaining notes are on the crystal's structure and ground state.", "r²SCAN puts grey tin, the reference for Sn, about 0.1 eV per atom too far below white tin, the metal (against the real difference in Mehl et al., arXiv:2010.07168). So a metal's formation energy can be about 0.1 eV too high for each Sn atom, as our fit to measured intermetallics also finds, with a wide scatter. That changes its energy above the hull only where elemental Sn is a competing phase."], "caution": "Some of these results are doubtful; see the notes after them.", "structure": {"cell": {"a": 6.082}, "sites": [["Cu", "4a", 0, 0, 0], ["Cu", "8c", 0.25, 0.25, 0.25], ["Sn", "4b", 0.5, 0.5, 0.5]], "relaxed_in": "r²SCAN", "starting_structure": "a calculated one from the Materials Project"}, "values": {"conductivity_W_per_m_K": null}, "ground_state": {"method": "r²SCAN", "program": "our DFT code", "energy_above_hull_meV_per_atom": 89, "magnetic_order": "none"}, "notes_on_the_results": {"notes": ["No conductivity was calculated, since the Boltzmann equation needs every phonon to be real.", "The imaginary modes weren't calculated again with more k-points, although too few can make one where the bands are steep.", "There are imaginary modes at 3 of the 6 wavevectors that were calculated. The lowest calculated mode is 56i cm⁻¹ at X. It has 67% of its kinetic energy on Cu and 33% on Sn, and moves the atoms mostly across the wavevector. Cu moves furthest. So the crystal, as calculated, would distort at 0 K, unless zero-point motion prevents it. Heat can make such a structure stable, which harmonic phonons can't show.", "The remaining notes are on the crystal's structure and ground state.", "Another structure of this formula, one from the Materials Project in space group P6_3/mmc, lies 62 meV per atom below the crystal."]}, "run_times": {"this_property": ["Our DFT code, r²SCAN single point (4 atoms, 3,456 k-points): 8 s on 4 vCPUs (AMD EPYC).", "Our DFT code, r²SCAN single point, 11 runs: from 20 s (4 atoms, 3,456 k-points) to 1.8 min (16 atoms, 864 k-points) on 16 vCPUs (AMD EPYC), summing to 11 min.", "phonopy, phonon spectrum and thermal properties from given force constants (4 atoms): 1 s on 4 vCPUs (Intel Xeon).", "phonopy, phonon density of states from given force constants (4 atoms): 1 s on 4 vCPUs (Intel Xeon).", "Together these used 3.0 vCPU-hours."]}}